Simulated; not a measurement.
{"formula": "Mg2Rh2Ge", "space_group": "Immm", "property": "relaxed structure and formation energy", "method": {"name": "r²SCAN", "program": "dft", "known_error": "On alloys and other crystals with few anions or none in our tests, it missed measured formation enthalpies by 0.05 eV per atom and volumes by 1.5% on average. Its competing phases and elements may have used any of our builds. Put on one zero, their energies agreed within 0.13 meV per atom in nine of ten, but about one magnetic run in fifty ended in another state."}, "notes": ["A learned potential took the relaxation's first steps, and DFT finished it. No distortion of lower symmetry was looked for, except any that an order of spins or orbitals brings, so the crystal may be unstable against one.", "The hull is built from a list of measured and predicted phases of these elements, in the same method. Most of those were relaxed by a learned potential and then loosely by DFT, which in a few left the potential's cell as it was.", "In our tests the cohesive energies of 22 transition metals missed by 0.4 eV per atom on average, and a compound carries its elements' errors in proportion.", "The states at the Fermi level are averaged over about 0.1 eV.", "The formation energy is relative to hcp Mg, fcc Rh and diamond Ge."], "structure": {"cell": {"a": 3.777, "b": 5.615, "c": 7.933}, "sites": [["Mg", "4i", 0, 0, 0.3027], ["Rh", "4g", 0, 0.2584, 0], ["Ge", "2b", 0, 0.5, 0.5]], "relaxed_in": "r²SCAN", "before_relaxation": {"source": "a calculated one from the Alexandria database", "space_group": "Immm", "cell": {"a": 3.845, "b": 5.658, "c": 7.895}, "sites": [["Mg", "4i", 0, 0, 0.3039], ["Rh", "4g", 0, 0.2588, 0], ["Ge", "2b", 0, 0.5, 0.5]]}}, "values": {"formation_energy_eV_per_atom": -0.533, "energy_above_hull_meV_per_atom": 68, "cohesive_energy_eV_per_atom": 4.17, "band_gap_eV": 0.0, "states_at_fermi_level_per_eV_per_atom": 0.41, "unenhanced_sommerfeld_coefficient_mJ_per_K2_per_mol_of_atoms": 0.96, "density_g_per_cm3": 6.46, "volume_Å3_per_atom": 16.83, "magnetic_order": "none", "dimensions_of_bonding": 3, "is_polar": false, "nearest_neighbours_Å": {"Rh–Ge": 2.38, "Mg–Rh": 2.8}, "neighbours": {"Mg": "6 Rh (4 at 2.80 and 2 at 2.81 Å), 4 Ge (2 at 3.06 and 2 at 3.21 Å) and 5 Mg (1 at 3.13 and 4 at 3.49 Å)", "Rh": "2 Ge at 2.38 Å (105° apart), 2 Rh at 2.71 and 2.90 Å and 6 Mg (4 at 2.80 and 2 at 2.81 Å)", "Ge": "4 Rh at 2.38 Å and 8 Mg (4 at 3.06 and 4 at 3.21 Å) [distorted icosahedron]"}, "shortest_distances_of_other_pairs_Å": {"Ge–Ge": 3.78}, "lowest_mixture_of_other_formulas": [{"formula": "Mg2Rh3Ge", "space_group": "P-3m1", "share_of_atoms": 0.514, "formation_energy_eV_per_atom": -0.659, "structure_is_from": "OQMD"}, {"formula": "Mg3Rh2Ge2", "space_group": "Pbcm", "share_of_atoms": 0.4, "formation_energy_eV_per_atom": -0.564, "structure_is_by_analogy": true}, {"formula": "Mg2Rh", "space_group": "I4/mmm", "share_of_atoms": 0.086, "formation_energy_eV_per_atom": -0.429, "structure_is_from": "the Materials Project"}], "energy_above_that_mixture_meV_per_atom": 68}, "notes_on_the_results": {"notes": ["Another structure of this formula, one from OQMD in space group P4/mbm, lies 44 meV per atom below the crystal. That structure has a formation energy of −0.577 eV per atom and 16.5 Å³ per atom, and is listed with 10 atoms in its primitive cell. On its own mesh of k-points, that structure's gap is zero in r²SCAN.", "No lower state came from starting with parallel spins."]}, "run_times": {"relaxation_and_ground_state": ["The learned potential PET-MAD, first guess at the structure, which DFT may not use (5 atoms): 16 s on 4 vCPUs (AMD EPYC).", "r²SCAN single point, 5 runs (5 atoms): from 6 s (576 k-points, light settings) to 10 s (576 k-points, spin-polarised, light settings) on 4 vCPUs, summing to 43 s.", "r²SCAN relaxation (5 atoms, 576 k-points, 5 steps): 14 s on 4 vCPUs (AMD EPYC).", "r²SCAN single point with band energies (5 atoms, 576 k-points, bands at 424 k-points): 10 s on 4 vCPUs (AMD EPYC).", "Together these used 5.5 vCPU-minutes."]}}